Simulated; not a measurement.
{"title": "Electromigration: the electrons' wind on Al as it jumps into a vacancy of Al3Zr", "method": "Plane-wave PAW DFT, at 570 eV with a Fermi–Dirac smearing of 0.1 eV and no spin–orbit coupling, in a cell of 72 sites at the cold lattice. r²SCAN relaxed this named jump's ends, from shaken starts, and its path, by a nudged elastic band of five images that also tried three routes to the side, and searched its start and top for lower electronic states. Other routes through the crystal weren't searched here. On a spline through that band, and with no further relaxation, 9 images (half of them by symmetry) gave self-consistent Hamiltonians on 4×4×4 k-points, which the program projected on s, p and d orbitals on 2×2×2. The highest energy is that of a parabola through the top three. The wind is from our own script, and not from that program. It sets each Hamiltonian into the infinite crystal, solves for the scattered waves at the Fermi level (broadened by 0.06 eV) to all orders, fills them as a current would with one relaxation time for all, and sums their work on the atom and its yielding neighbours. Between images it interpolates the Hamiltonians by a cubic, and takes more points of that wherever the force peaks. PBEsol, RPBE and LAK take the same path, scaled to each one's own volume of the crystal, and start from the same spin state. This is a jump in the bulk, whereas atoms in a thin line mostly move along its boundaries and faces. LAK's energies aren't given.", "our tests": "From cells of 64 sites to ones of 108 or 125, r²SCAN's K changed by 1 to 11% for the own atoms of Al, Cu and Mo, by 9 µΩ·cm (over half of a value near zero) for Rh's, and by 40% for Ni in NiAl. From about 100 sites to twice as many, it changed by 7% for that jump and by 4% for one of Al in CuAl2. Twice as many images changed it by 2% or less for Mn in Cu and Nb in Al3Nb, by 3 and 12 µΩ·cm (17% and nearly all, of values near zero) for Ir in IrAl and Rh in RhSi, and by 6 to 48% for Co in Cu, Rh, Ir, W and Co2Si, whose electronic state seems to switch on the way. A band of 11 images changed it by at most 5% in five crooked jumps, and twice the broadening raised Mo's by 11%. On unrelaxed jumps in PBEsol, a rough second route through the program's own linear response gave the force at the top within about 15% in Cu and Al and 35% in Mo. The single relaxation time is untested, and matters most where electrons and holes nearly cancel.", "lab check": "This method missed its lab check. Against 14 firmly measured effective charges times resistivities, nearly all in noble or simple metals, the main method had the wrong sign in 1 (sodium, whose cold cell distorted), and erred by a factor of 1.7 on average, with a wrong sign counted as tenfold. Against 14 less certain ones it had the wrong sign in 4, and the factor was 3.3. In transition metals its sign was wrong in 3 of 4. Most measurements include the direct force, and laboratories differ severalfold. We found none for Ru, Mo, Rh, Ir, W or a compound.", "host": {"formula": "Al3Zr", "structure": "D023", "space group": "I4/mmm (139)", "a, b and c in r²SCAN, Å": [4.002, 4.002, 17.221]}, "jump": {"sites": "from the Al site 4d to another", "length, Å": 2.83, "in units of a, b and c": [-0.5, -0.5, 0.0], "its path, in r²SCAN": "With its copies this jump leads only within layers."}, "result": {"about": "K is the current's work over the whole jump, divided by the jump's length, the charge e and the current density. It's negative where the atom is pushed along the electrons' flow, towards the anode, and K over the metal's resistivity is the wind's part of this jump's effective charge Z*. The field's direct force isn't in it. An element's measured Z* combines all the jumps that carry it through the crystal, and a solute's also has the flow of vacancies around it.", "the wind's coefficient K, in µΩ·cm, for a current along the jump": {"r²SCAN": -49, "PBEsol": -47, "RPBE": -51, "LAK": -53}, "K with the Fermi level 0.05 eV lower and higher, in r²SCAN": [-52, -48], "direction": "As calculated, with the current along the jump, the wind pushes it along the electrons' flow in each method, and their range is 12% of their mean. K's real sign may be the opposite, since this method often had the wrong sign against the few, uncertain measurements in transition metals.", "the size of its mean force at 10 MA/cm², in r²SCAN, eV/µm": 0.049, "the highest energy over the start, with no current, eV": {"r²SCAN": 0.7, "PBEsol": 0.59, "RPBE": 0.57}, "rates": {"about": "The common logarithm of (kT/h) exp(−E/kT), per second, for this jump once the vacancy is there, with the highest energy as E. The prefactor is assumed, so it may be a power of ten or two off. In our tests, larger cells changed such barriers by up to 7%, or by up to about 2.5 powers of ten at 105 °C.", "105 °C": {"r²SCAN": 3.6, "PBEsol": 5.0, "RPBE": 5.3}, "400 °C": {"r²SCAN": 7.9, "PBEsol": 8.7, "RPBE": 8.9}}}, "along the path, in r²SCAN": {"the atom's progress along the jump at each image, Å": [0.04, 0.34, 0.69, 1.05, 1.42, 1.78, 2.15, 2.49, 2.79], "energy at each image, eV": [0.0, 0.12, 0.38, 0.61, 0.7, 0.61, 0.38, 0.12, 0.0], "K in each stretch between images, µΩ·cm": [-6, -23, -64, -100, -100, -64, -23, -6], "its nearest atoms in r²SCAN, Å": {"at the start": ["2 Al at 2.82", "1 Al at 2.84", "2 Al at 2.85", "2 Al at 2.95", "2 Zr at 3.02", "1 Zr at 3.04", "1 Zr at 3.05"], "at the top": ["2 Al at 2.67", "2 Zr at 2.76", "4 Al at 3.07"]}, "the whole defect's resistivity, µΩ·cm per at.%": {"by our script, with Ziman's formula, along the jump": {"at the start": 13.1, "at the middle image": 11.7}, "at the start, as a mean over directions": {"by that formula": 18.2, "by the program's own solver, in r²SCAN": 17.6}}}, "series": ["The electrons' wind on the host atoms in conductors for wiring"], "structures, in r²SCAN": {"crystal": {"primitive vectors, Å": [[0.0, -4.0022, 0.0], [-4.0022, 0.0, 0.0], [2.0011, -2.0011, -8.6106]], "atoms, Å": ["Zr -2.0011 -2.0011 -6.5657", "Zr 0 -4.0022 -2.0449", "Al -2.0011 0 0", "Al 0 -2.0011 0", "Al 0 -2.0011 -4.3053", "Al -2.0011 -4.0022 -4.3053", "Al -2.0011 -2.0011 -2.1613", "Al 0 -4.0022 -6.4493"], "supercell, in primitive vectors": [[0, 3, 0], [-3, 0, 0], [1, 2, 1]]}, "the jump's two sites, Å": [[0.0, -2.0011, -4.3053], [-2.0011, -4.0022, -4.3053]], "the atom and its nearest at the start, from its first site": ["Al -0.028 -0.029 0", "Al -2.002 1.982 -0.008", "Al 1.982 -2.004 0.009", "Al -2.001 -0.044 2.049", "Al -0.045 -2.002 -2.051", "Al 1.987 1.985 0", "Al 0.004 2.002 -2.138", "Al 2.002 0.006 2.138", "Zr -2.003 0.03 -2.284", "Zr 0.03 -2.002 2.285", "Zr 2.002 -0.005 -2.267", "Zr -0.004 2.005 2.269", "Al -0.031 -3.971 0", "Al -3.976 -0.027 0", "Al 4.001 -0.001 0", "Al -0.002 4.003 0.001", "Al -0.001 -0.005 -4.301", "Al -0.005 -0.001 4.301", "Al -2.001 -3.958 2.051", "Al -3.959 -2.002 -2.05"], "the atom and its nearest at the top, from its first site": ["Al -1 -1.001 0", "Al -1.993 -0.007 2.271", "Al -0.008 -1.994 -2.271", "Zr -2.029 0.028 -2.35", "Zr 0.028 -2.029 2.35", "Al -0.054 -3.917 -0.004", "Al -1.948 1.915 0.004", "Al -3.92 -0.05 0.004", "Al 1.918 -1.951 -0.004", "Al -2.003 -3.971 2.091", "Al 0.002 1.97 -2.091", "Al -3.972 -2.005 -2.091", "Al 1.971 0.003 2.091", "Zr -4.018 -1.995 2.287", "Zr 2.017 -0.006 -2.287", "Zr -1.996 -4.019 -2.288", "Zr -0.005 2.018 2.288", "Al 1.967 1.966 0", "Al -3.968 -3.967 0"]}, "run_times": ["r²SCAN relaxation of the perfect crystal (8 atoms): 19 s on 8 vCPUs (AMD EPYC).", "r²SCAN relaxations and nudged elastic band in the DFT code (71 atoms): 953 s on 16 vCPUs (AMD EPYC).", "r²SCAN single points along a jump, with their models in local orbitals, in the DFT code (71 atoms): 742 s on 16 vCPUs (AMD EPYC).", "PBEsol stresses of the perfect crystal, for its volume, in the DFT code (8 atoms): 44 s on 8 vCPUs (AMD EPYC).", "PBEsol single points along a jump, with their models in local orbitals, in the DFT code (71 atoms): 554 s on 16 vCPUs (AMD EPYC).", "RPBE stresses of the perfect crystal, for its volume, in the DFT code (8 atoms): 45 s on 8 vCPUs (AMD EPYC).", "RPBE single points along a jump, with their models in local orbitals, in the DFT code (71 atoms): 763 s on 16 vCPUs (Intel Xeon 6975P-C).", "LAK stresses of the perfect crystal, for its volume, in the DFT code (8 atoms): 39 s on 8 vCPUs (AMD EPYC).", "LAK single points along a jump, with their models in local orbitals, in the DFT code (71 atoms): 714 s on 16 vCPUs (AMD EPYC).", "r²SCAN residual resistivity in the DFT code (71 atoms): 154 s on 16 vCPUs (AMD EPYC)."]}